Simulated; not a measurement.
{"formula": "Y2Ni3Ga", "space_group": "P6_3/mmc", "property": "optical response and colour of a metal", "method": {"name": "r²SCAN", "program": "dft", "known_error": "In our tests on 21 metals, its reflectance near 633 nm missed the measured one by 4 percentage points in the median, but by 19 to 28 in copper, TiN and AuAl₂, and in an earlier test by 38 in VN."}, "notes": ["The spectrum is that of independent particles, without local fields or spin–orbit coupling. The free electrons' damping isn't calculated, but taken as 0.1 eV. The transitions between bands are smeared by 0.1 eV, and their lifetimes, which would smooth peaks and dips, are left out.", "A reflectance is a flat surface's at normal incidence, and the colour is that of its mirror reflection in daylight. They and ε are means over polarisations. The film is free-standing and has that mean ε, and the sunlight is AM1.5G. The sphere is far smaller than the wavelength, and a value for a range is a mean over photon energy. The dip is the lowest clear local minimum from 390 to 750 nm, and its place is only rough.", "The lowest plasmon is taken as the first energy at which ε₁ rises through zero with an ε₂ under 2, or under 5 if that zero is sharp. The strongest peak of energy loss can lie far higher. Over 8 eV ε₁ often grazes zero, so the plasmon can be many eV wide, and another zero could have counted. Its energy hasn't been tested against measurement."], "values": {"unscreened_plasma_energy_of_free_electrons_eV": 3.42, "least_unscreened_plasma_energy_over_polarisations_eV": 2.65, "polarisation_of_plasmon_and_onset": "along c", "lowest_plasmon_eV": 14.2, "interband_onset_eV": null, "reflectance_percent": {"450 nm": 55, "550 nm": 61, "633 nm": 59, "650 nm": 59}, "permittivity_at_633_nm": {"ε1": -1.8, "ε2": 27}, "dip_in_reflectance": {"wavelength_nm": 660, "reflectance_percent": 58}, "interband_ε2": {"0.5 eV": 43, "0.75 eV": 41, "1 eV": 38, "1.25 eV": 34, "1.5 eV": 28, "2 eV": 27, "3 eV": 13, "5 eV": 6.9}, "plasmonic_quality_−ε1/ε2_at_633_nm": 0.07, "colour_CIELAB": {"L*": 82, "a*": 0, "b*": 5, "C*": 5}, "sunlight_absorbed_by_an_opaque_piece_percent": 39, "daylight_through_a_10_nm_film_percent": 21, "width_of_hyperbolic_range_eV": 0.0, "absorption_of_a_small_sphere_in_water_um2_per_um3": {"400 to 700 nm": 15, "700 to 1350 nm": 4.6}, "mean_interband_ε2_from_800_to_2500_nm": 36}, "structure": {"cell": {"a": 5.224, "c": 8.12}, "sites": [["Y", "4f", "1/3", "2/3", 0.0604], ["Ni", "6h", 0.8323, 0.6646, 0.25], ["Ga", "2a", 0, 0, 0]], "relaxed_in": "r²SCAN", "starting_structure": "a calculated one from the Alexandria database"}, "ground_state": {"method": "r²SCAN", "program": "dft", "energy_above_hull_meV_per_atom": 34, "magnetic_order": "none"}, "notes_on_the_results": {"notes": ["The free electrons' plasma energy is 3.42 eV (2.7 across c and 4.6 along c). The plasmon is given for light polarised along c, where the crystal conducts best. That polarisation's ε₁ first rises through zero at 1.65 eV, but with an ε₂ of 22 that is too damped to count as a plasmon. The lowest zero that is sharp, or has little loss, is the plasmon at 14.20 eV.", "Up to 8 eV, the mean ε₂ of the transitions between bands has a local peak of 5.7 at 7.4 eV. For light polarised along c, the ε₂ of the transitions between bands is already over 1 at 0.3 eV, the lowest energy that is looked at, so no onset is given. A clear window, in which it stays under 1 just above the plasmon, is looked for only where the plasmon lies under 5 eV.", "At 633 nm, by axis, ε is −2.9 + 29i across c and 0.37 + 23i along c. Depending on the polarisation, it reflects 61% across c and 56% along c, a contrast of 5 points.", "The absorption of a small sphere of it in water has no strong, clear peak between 0.5 and 5 eV, but rises to 69 μm² per μm³ by 5 eV. The sphere's plasmon needs ε₁ near −3.5 and a small ε₂.", "From 0.49 eV to 1.65 eV, ε₁ is negative for one polarisation and positive for another, and that is the widest of several such stretches. But to count as hyperbolic it has to be larger in size than ε₂ in both, and no such range is 0.05 eV wide. Within that stretch it comes nearest at 0.68 eV, where ε is 16 + 44i across c and −47 + 45i along c."]}, "run_times": {"this_property": ["r²SCAN single point with independent-particle optics (12 atoms, 486 k-points, 202 bands, k·p interpolation between the k-points): 4.5 min on 4 vCPUs (Intel Xeon)."]}}